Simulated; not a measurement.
{"formula": "YSc5Sb6", "space_group": "C2/m", "property": "electric field gradients and quadrupole couplings", "method": {"name": "r²SCAN+rVV10", "program": "dft", "known_error": "In our tests on 74 crystals, 83 quadrupole couplings of various elements lay typically 10% from the measured ones, and within 25% four times in five, though small ones can be far off."}, "notes": ["The gradients are for atoms at rest. Vzz is the tensor's principal value of largest size. A coupling is the size of eQVzz/h, for the isotope's tabulated quadrupole moment Q (Stone, IAEA, INDC(NDS)-0833, 2021). A site's number counts its element's sites in the structure's order.", "Spin–orbit coupling is left out, which can move the gradients at and beside Sb. In our tests it moved some heavy elements' by next to nothing, and Bi's in Bi₂Se₃ by over half."], "caution": "Some of these results are doubtful; see the notes after them.", "values": {"sites": {"Y": {"Vzz_1e21_V_per_m2": -0.14, "asymmetry": 0.87}, "Sc1": {"Vzz_1e21_V_per_m2": -0.91, "asymmetry": 0.14, "isotope": "45Sc", "quadrupole_coupling_size_MHz": 4.82, "highest_NQR_line_MHz": 1.03}, "Sc2": {"Vzz_1e21_V_per_m2": 0.08, "asymmetry": 0.27, "isotope": "45Sc", "quadrupole_coupling_size_MHz": 0.421, "highest_NQR_line_MHz": 0.09}, "Sc3": {"Vzz_1e21_V_per_m2": 0.49, "asymmetry": 0.04, "isotope": "45Sc", "quadrupole_coupling_size_MHz": 2.61, "highest_NQR_line_MHz": 0.559}, "Sb1": {"Vzz_1e21_V_per_m2": -3.1, "asymmetry": 0.06, "Vzz_axis": "along its bonds to Sc and Y", "isotope": "121Sb", "quadrupole_coupling_size_MHz": 40.8, "highest_NQR_line_MHz": 12.2}, "Sb2": {"Vzz_1e21_V_per_m2": -2.93, "asymmetry": 0.17, "Vzz_axis": "along its bonds to Sc and Y", "isotope": "121Sb", "quadrupole_coupling_size_MHz": 38.5, "highest_NQR_line_MHz": 11.5}}}, "structure": {"cell": {"a": 7.246, "b": 12.545, "c": 7.251, "beta": 109.49}, "sites": [["Y", "2a", 0, 0, 0], ["Sc", "2d", 0, 0.5, 0.5], ["Sc", "4g", 0, 0.3323, 0], ["Sc", "4h", 0, 0.1629, 0.5], ["Sb", "4i", 0.2582, 0, 0.747], ["Sb", "8j", 0.2433, 0.3289, 0.7437]], "relaxed_in": "r²SCAN+rVV10", "starting_structure": "a calculated one from the Alexandria database"}, "ground_state": {"method": "r²SCAN+rVV10", "program": "dft", "energy_above_hull_meV_per_atom": 9, "magnetic_order": "none"}, "notes_on_the_results": {"notes": ["At Sb1, a coarser mesh of k-points changes the gradient by 6%.", "At Sb2, a coarser mesh of k-points changes the gradient by 6%.", "By Löwdin's projections, Sb1's p orbital along the axis of Vzz holds 1.36 electrons, and the two across it 1.36 each on average; Sb2's p orbital along the axis of Vzz holds 1.36 electrons, and the two across it 1.35 each on average. These counts move charge from anions to cations, so they compare only between sites with like neighbours, and to about 0.03 electron. In our tests an imbalance of under 0.2 electron followed the gradient poorly.", "At Y, Sc1, Sc2 and Sc3, a coarser mesh of k-points may change the gradient by up to a quarter, or by 0.04 × 10²¹ V/m² where it is small.", "Where the asymmetry is near 1, Vzz's sign and axis say little."]}, "run_times": {"this_property": ["r²SCAN+rVV10 single point with electric field gradients, 2 runs (12 atoms): 17 s (288 k-points) and 27 s (600 k-points) on 16 vCPUs (AMD EPYC).", "r²SCAN+rVV10 single point (12 atoms, 288 k-points): 22 s on 16 vCPUs (AMD EPYC).", "Together these used 18 vCPU-minutes."]}}